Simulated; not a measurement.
{"formula": "MgRhIrGe", "space_group": "F-43m", "property": "plasma frequency and Fermi velocity", "method": {"name": "r²SCAN", "program": "The DFT code and BoltzTraP2 26.3.1", "known_error": "In our tests on 28 metals, its plasma frequencies missed the measured ones by 13% in the median and were mostly too high, most of all in the magnets Fe and FeSn, at 1.7 and 2.6 times the measured."}, "notes": ["BoltzTraP2 interpolated the bands from 120 irreducible k-points. The sums over the Fermi surface are at 300 K, without spin–orbit coupling. The plasma frequency is Drude's, unscreened. All electrons are taken to have one mean free path λ, which isn't calculated. Correlations that make electrons heavier are left out."], "values": {"plasma_frequency_eV": 3.91, "rms_fermi_velocity_1e5_m_per_s": 4.53, "resistivity_times_mean_free_path_1e-16_ohm_m2": 18.8}, "structure": {"cell": {"a": 6.069}, "sites": [["Mg", "4a", 0, 0, 0], ["Rh", "4c", 0.25, 0.25, 0.25], ["Ir", "4d", 0.75, 0.75, 0.75], ["Ge", "4b", 0.5, 0.5, 0.5]], "relaxed_in": "r²SCAN", "starting_structure": "a calculated one from the Alexandria database"}, "ground_state": {"method": "r²SCAN", "program": "dft", "energy_above_hull_meV_per_atom": 37, "magnetic_order": "none"}, "notes_on_the_results": {"notes": ["On their own k-mesh, these sums have 0.40 states per eV and atom at the Fermi level."]}, "run_times": {"this_property": ["r²SCAN single point with band energies, 3 runs (4 atoms, 9×9×9 k-mesh): from 6 s (bands at 56 k-points) to 17 s (bands at 320 k-points) on 4 vCPUs, summing to 32 s.", "BoltzTraP2, band interpolation and Boltzmann transport, 2 runs (4 atoms, 5 bands): 10 s (56 irreducible k-points) and 11 s (120 irreducible k-points) on 4 vCPUs (Intel Xeon).", "Together these used 3.5 vCPU-minutes."]}}